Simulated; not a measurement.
{"formula": "CsTbCdSe3", "space_group": "Cmcm", "property": "phonon spectrum", "method": {"name": "harmonic phonons by finite displacements in r²SCAN+rVV10", "program": "Our DFT code for the forces and phonopy 4.13 for the interpolation, with our own scripts for the force constants and sums", "known_error": "In our tests of r²SCAN on insulators without moments, the highest optical frequency at Γ, without any longitudinal shift, was typically 1.3% from the measured one (91 crystals) and the entropy at 298 K 1.2% (62), with nine in ten within about 6 and 4%, but one soft polar mode was 30% too low."}, "notes": ["The force constants are from frozen waves at 6 distinct wavevectors, on a superlattice that is at least 8 Å across.", "The LO–TO splitting is from Born charges and ε∞ found by perturbation theory in our DFT code with r²SCAN.", "The optical frequencies at Γ are without the shift of the longitudinal modes.", "On a superlattice under 10 Å across the displacements may be off by 5% or more, since it has few of the long waves on which they rest.", "The sums over the modes are given whether or not the crystal survives to each temperature, and leave out anharmonicity and thermal expansion.", "The sums also lack the part of the 4f electrons that are held in the core.", "An instability between the calculated wavevectors could be missed, as could a weak one to a uniform strain.", "The Debye temperature is that of a Debye spectrum with the same mean frequency, and can lie far from the usual one, which rests on the sound waves.", "The dispersion's lines are in the reciprocal axes of the conventional cell, and run from Γ up to the wave that doubles the primitive cell. A point with * is interpolated, which is least sure for the lowest branches, and can make a real mode imaginary. At ζ = 0 the longitudinal modes have their shift for that direction. On a superlattice under 10 Å across, a low mode with * can be off by half or more, as one was in our test of HfVGe.", "Wavevectors q are in the reciprocal axes of the conventional cell. After ≡ comes the shortest equivalent one.", "Our tests of these vibrations against measurement had no crystal with a partly filled 4f shell in the core.", "The remaining notes are on the crystal's structure and ground state.", "Tb is calculated as trivalent, with its 4f electrons held in the core, so their moment and levels are left out. Its PAW file is pslibrary's, regenerated with an added f projector that was set by agreement with VASP.", "The gap in r²SCAN+rVV10 is usually too narrow, but the 4f levels that are left out, above all Pr's and Tb's, can really lie inside a wide gap, and make the real one narrower still."], "values": {"has_imaginary_modes": false, "highest_frequency_cm-1": 220, "optical_frequencies_at_gamma_cm-1": [37, 43, 43, 49, 50, 53, 55, 63, 66, 71, 75, 75, 79, 91, 104, 113, 113, 116, 117, 128, 133, 144, 145, 157, 165, 166, 167, 168, 168, 183, 200, 211, 212], "highest_longitudinal_frequency_at_gamma_cm-1": 220, "frequencies_at_zone_boundary_cm-1": {"q = (1, 0, 0) ≡ (0, 1, 0)": [21, 26, 32, 38, 39, 47, 47, 51, 54, 56, 59, 63, 69, 72, 76, 76, 92, 107, 113, 113, 116, 117, 128, 133, 147, 147, 157, 167, 167, 167, 168, 169, 183, 208, 210, 215], "q = (0, 0, 1/2)": [21, 21, 28, 28, 42, 42, 53, 53, 59, 59, 62, 62, 69, 69, 77, 77, 96, 96, 113, 113, 117, 117, 136, 136, 154, 154, 167, 167, 168, 168, 173, 173, 189, 189, 217, 217], "q = (1, 0, 1/2) ≡ (0, 1, 1/2)": [29, 29, 38, 38, 47, 47, 49, 49, 55, 55, 62, 62, 69, 69, 69, 69, 98, 98, 113, 113, 116, 116, 136, 136, 152, 152, 166, 166, 168, 168, 170, 170, 190, 190, 216, 216], "q = (1/2, 1/2, 0)": [38, 39, 42, 50, 53, 56, 61, 62, 64, 65, 68, 72, 78, 81, 86, 101, 106, 108, 113, 121, 128, 129, 133, 134, 137, 148, 150, 165, 170, 174, 174, 178, 181, 186, 205, 212], "q = (1/2, 1/2, 1/2)": [38, 38, 48, 48, 56, 56, 62, 62, 67, 67, 69, 69, 76, 76, 96, 96, 106, 106, 116, 116, 129, 129, 132, 132, 142, 142, 161, 161, 174, 174, 177, 177, 179, 179, 209, 209]}, "dispersion_cm-1": {"(ζ, 0, 0)": {"ζ = 0": [0, 0, 0, 37, 43, 43, 49, 50, 54, 55, 63, 66, 71, 75, 75, 79, 91, 104, 113, 116, 117, 128, 133, 144, 145, 152, 157, 165, 166, 167, 168, 183, 194, 200, 211, 212], "ζ = 1/2*": [38, 38, 45, 49, 52, 56, 59, 61, 63, 68, 69, 72, 78, 80, 86, 101, 105, 108, 113, 121, 128, 129, 134, 134, 137, 148, 151, 165, 170, 174, 174, 178, 181, 186, 205, 212], "ζ = 1": [21, 26, 32, 38, 39, 47, 47, 51, 54, 56, 59, 63, 69, 72, 76, 76, 92, 107, 113, 113, 116, 117, 128, 133, 147, 147, 157, 167, 167, 167, 168, 169, 183, 208, 210, 215]}, "(0, ζ, 0)": {"ζ = 0": [0, 0, 0, 37, 43, 43, 49, 50, 53, 55, 65, 66, 71, 75, 75, 89, 91, 104, 113, 113, 116, 117, 128, 133, 144, 145, 161, 165, 167, 168, 168, 170, 183, 211, 211, 212], "ζ = 1/2*": [14, 17, 25, 34, 44, 45, 47, 51, 51, 57, 62, 65, 72, 72, 75, 83, 92, 106, 113, 113, 116, 117, 128, 133, 146, 146, 160, 166, 167, 168, 168, 170, 183, 209, 211, 214], "ζ = 1": [21, 26, 32, 38, 39, 47, 47, 51, 54, 56, 59, 63, 69, 72, 76, 76, 92, 107, 113, 113, 116, 117, 128, 133, 147, 147, 157, 167, 167, 167, 168, 169, 183, 208, 210, 215]}, "(0, 0, ζ)": {"ζ = 0": [0, 0, 0, 37, 43, 43, 49, 50, 53, 57, 63, 66, 71, 75, 75, 79, 95, 104, 113, 113, 116, 117, 133, 144, 145, 157, 165, 166, 167, 168, 168, 177, 183, 200, 211, 220], "ζ = 1/4*": [11, 15, 26, 32, 39, 46, 48, 52, 53, 59, 62, 67, 71, 72, 76, 78, 95, 101, 113, 113, 116, 117, 134, 140, 149, 156, 166, 166, 167, 168, 170, 176, 184, 196, 214, 220], "ζ = 1/2": [21, 21, 28, 28, 42, 42, 53, 53, 59, 59, 62, 62, 69, 69, 77, 77, 96, 96, 113, 113, 117, 117, 136, 136, 154, 154, 167, 167, 168, 168, 173, 173, 189, 189, 217, 217]}}, "density_of_states": {"bin_width_cm-1": 20, "percent_of_modes": [0, 7, 16, 17, 7, 9, 12, 7, 14, 6, 6]}, "mean_frequency_cm-1": 111, "mean_frequency_by_element_cm-1": {"Cs": 55, "Tb": 96, "Cd": 110, "Se": 135}, "debye_temperature_of_the_mean_frequency_K": 213, "widest_gap_cm-1": 0, "zero_point_energy_meV_per_atom": 20.6, "vibrational_free_energy_meV_per_atom": {"50 K": 19, "100 K": 12, "200 K": -17, "298 K": -58, "600 K": -227, "1000 K": -511}, "vibrational_entropy_J_per_K_mol_atoms": {"50 K": 8.4, "100 K": 19.7, "200 K": 34.9, "298 K": 44.4, "600 K": 61.6, "1000 K": 74.3}, "isochoric_heat_capacity_J_per_K_mol_atoms": {"50 K": 12.5, "100 K": 19.8, "200 K": 23.4, "298 K": 24.2, "600 K": 24.8, "1000 K": 24.9}, "isochoric_specific_heat_at_298_K_J_per_g_K": 0.227, "mean_on_site_force_constant_N_per_m": {"Cs": 26, "Tb": 104, "Cd": 105, "Se": 94}, "rms_displacement_along_one_axis_at_298_K_Å": {"Cs": 0.155, "Tb": 0.104, "Cd": 0.12, "Se": 0.109}, "rms_displacement_along_one_axis_at_0_K_Å": {"Cs": 0.05, "Tb": 0.037, "Cd": 0.044, "Se": 0.044}, "rms_displacement_by_axis_at_298_K_Å": {"Cs": {"a": 0.142, "b": 0.131, "c": 0.186}, "Tb": {"a": 0.091, "b": 0.124, "c": 0.094}, "Cd": {"a": 0.112, "b": 0.143, "c": 0.103}, "Se": {"a": 0.105, "b": 0.116, "c": 0.105}}}, "structure": {"cell": {"a": 4.254, "b": 15.818, "c": 11.094}, "sites": [["Cs", "4c", 0, 0.257, 0.25], ["Tb", "4a", 0, 0, 0], ["Cd", "4c", 0, 0.5427, 0.25], ["Se", "4c", 0, 0.9405, 0.25], ["Se", "8f", 0, 0.3787, 0.5449]], "relaxed_in": "r²SCAN+rVV10", "starting_structure": "a measured one from the Crystallography Open Database"}, "ground_state": {"method": "r²SCAN+rVV10", "program": "our DFT code", "energy_above_hull_meV_per_atom": 0, "magnetic_order_without_4f_moments": "none"}, "notes_on_the_results": {"notes": ["The zone's boundary is listed only where a wave doubles the cell. The softest mode there has 42% of its kinetic energy on Se, 37% on Tb and 21% on Cd, and moves the atoms mostly along c.", "The spectrum has no gap wider than 6 cm⁻¹."]}, "run_times": {"this_property": ["Our DFT code, r²SCAN+rVV10 single point, 56 runs: from 17 s (12 atoms, 64 k-points) to 60 s (24 atoms, 32 k-points) on 16 vCPUs (AMD EPYC), summing to 33 min.", "Our DFT code, r²SCAN DFPT permittivity and Born charges with their ground state (12 atoms, 40 k-points, 80-point k-mesh for the field's response in a reduced basis): 1.9 min on 16 vCPUs (AMD EPYC).", "phonopy, phonon spectrum and thermal properties from given force constants (12 atoms): 3 s on 4 vCPUs (AMD EPYC).", "phonopy, phonon density of states from given force constants (12 atoms): 2 s on 4 vCPUs (AMD EPYC).", "phonopy, phonon dispersion from given force constants (12 atoms): 2 s on 4 vCPUs (AMD EPYC).", "Together these used 9.3 vCPU-hours."]}}